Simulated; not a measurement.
{"formula": "InGa7N8", "space_group": "Cm", "property": "Raman spectrum", "method": {"name": "harmonic modes at Γ, from force constants, Born charges and Raman tensors by perturbation theory in r²SCAN, with Placzek's formula for a powder's areas at 532 nm and 300 K, off resonance", "program": "The DFT code, with our own scripts for the modes, their symmetries and their areas", "known_error": "In our tests on 40 insulators, half of 110 measured Raman lines were met within 1.4%, and nine in ten within 7%; the line of largest area was the one that is measured strongest in 8 of 10 crystals (whose spectra we took from memory), and no efficiency was set against a measured one."}, "notes": ["Strongest means of largest area. Widths aren't calculated, and a narrow line may stand taller.", "Only a few kinds of bond are examined in naming a mode's motion, so it may also stretch others.", "The remaining notes are on the crystal's structure and ground state.", "The gap in r²SCAN is typically 20 to 30% too narrow, by our tests."], "caution": "Some of these results are doubtful; see the notes after them.", "values": {"lines_allowed_by_symmetry": 45, "strongest_line_cm-1": 514, "strongest_line_percent_of_area": 15, "strongest_line_efficiency_1e-9_per_cm_per_sr": 47, "total_efficiency_1e-9_per_cm_per_sr": 310, "lines": [{"frequency_cm-1": 116, "symmetry": "A″", "area_percent_of_strongest": 15, "kinetic_energy_and_motion": "In 52%, Ga 38%"}, {"frequency_cm-1": 121, "symmetry": "A′", "area_percent_of_strongest": 19, "kinetic_energy_and_motion": "In 49%, Ga 41%"}, {"frequency_cm-1": 133, "symmetry": "A′", "area_percent_of_strongest": 7, "kinetic_energy_and_motion": "In 58%, Ga 35%"}, {"frequency_cm-1": 137, "symmetry": "A″", "area_percent_of_strongest": 3, "kinetic_energy_and_motion": "Ga 88%"}, {"frequency_cm-1": 155, "symmetry": "A′", "area_percent_of_strongest": 1, "kinetic_energy_and_motion": "Ga 81%"}, {"frequency_cm-1": 163, "symmetry": "A″", "area_percent_of_strongest": "<1", "kinetic_energy_and_motion": "Ga 84%"}, {"frequency_cm-1": 169, "symmetry": "A″", "area_percent_of_strongest": "<1", "kinetic_energy_and_motion": "Ga 92%"}, {"frequency_cm-1": 169, "symmetry": "A′", "area_percent_of_strongest": 3, "kinetic_energy_and_motion": "Ga 92%"}, {"frequency_cm-1": 172, "symmetry": "A″", "area_percent_of_strongest": 1, "kinetic_energy_and_motion": "Ga 92%"}, {"frequency_cm-1": 173, "symmetry": "A′", "area_percent_of_strongest": "<1", "kinetic_energy_and_motion": "Ga 92%"}, {"frequency_cm-1": 174, "symmetry": "A″", "area_percent_of_strongest": 2, "kinetic_energy_and_motion": "Ga 91%"}, {"frequency_cm-1": 178, "symmetry": "A′", "area_percent_of_strongest": "<1", "kinetic_energy_and_motion": "Ga 90%"}, {"frequency_cm-1": 190, "symmetry": "A″", "area_percent_of_strongest": "<1", "kinetic_energy_and_motion": "Ga 92%"}, {"frequency_cm-1": 226, "symmetry": "A′", "area_percent_of_strongest": "<1", "kinetic_energy_and_motion": "Ga 90%"}, {"frequency_cm-1": 293, "symmetry": "A′", "area_percent_of_strongest": 7, "kinetic_energy_and_motion": "Ga 87%"}, {"frequency_cm-1": 304, "symmetry": "A′", "area_percent_of_strongest": 1, "kinetic_energy_and_motion": "Ga 94%"}, {"frequency_cm-1": 319, "symmetry": "A′", "area_percent_of_strongest": 2, "kinetic_energy_and_motion": "Ga 88%"}, {"frequency_cm-1": 323, "symmetry": "A″", "area_percent_of_strongest": "<1", "kinetic_energy_and_motion": "Ga 83%, In 16%"}, {"frequency_cm-1": 324, "symmetry": "A′", "area_percent_of_strongest": 3, "kinetic_energy_and_motion": "Ga 98%"}, {"frequency_cm-1": 328, "symmetry": "A″", "area_percent_of_strongest": "<1", "kinetic_energy_and_motion": "Ga 99%"}, {"frequency_cm-1": 330, "symmetry": "A′", "area_percent_of_strongest": 31, "kinetic_energy_and_motion": "Ga 97%"}, {"frequency_cm-1": 514, "symmetry": "A′", "area_percent_of_strongest": 100, "kinetic_energy_and_motion": "N 84%, Ga 15%; stretches Ga–N"}, {"frequency_cm-1": 525, "symmetry": "A″", "area_percent_of_strongest": 47, "kinetic_energy_and_motion": "N 85%; stretches Ga–N"}, {"frequency_cm-1": 526, "symmetry": "A′", "area_percent_of_strongest": 48, "kinetic_energy_and_motion": "N 86%; stretches Ga–N"}, {"frequency_cm-1": 540, "symmetry": "A″", "area_percent_of_strongest": 27, "kinetic_energy_and_motion": "N 90%; stretches Ga–N"}, {"frequency_cm-1": 546, "symmetry": "A′", "area_percent_of_strongest": 64, "kinetic_energy_and_motion": "N 89%; stretches Ga–N"}, {"frequency_cm-1": 551, "symmetry": "A″", "area_percent_of_strongest": 55, "kinetic_energy_and_motion": "N 90%; stretches Ga–N"}, {"frequency_cm-1": 560, "symmetry": "A′", "area_percent_of_strongest": 4, "kinetic_energy_and_motion": "N 93%; stretches Ga–N"}, {"frequency_cm-1": 562, "symmetry": "A″", "area_percent_of_strongest": 7, "kinetic_energy_and_motion": "N 90%; stretches Ga–N"}, {"frequency_cm-1": 567, "symmetry": "A′", "area_percent_of_strongest": 5, "kinetic_energy_and_motion": "N 92%; stretches Ga–N"}, {"frequency_cm-1": 582, "symmetry": "A′", "area_percent_of_strongest": 12, "kinetic_energy_and_motion": "N 92%; stretches Ga–N"}, {"frequency_cm-1": 584, "symmetry": "A″", "area_percent_of_strongest": 5, "kinetic_energy_and_motion": "N 92%; stretches Ga–N"}, {"frequency_cm-1": 587, "symmetry": "A′", "area_percent_of_strongest": 15, "kinetic_energy_and_motion": "N 92%; stretches Ga–N"}, {"frequency_cm-1": 591, "symmetry": "A′", "area_percent_of_strongest": 13, "kinetic_energy_and_motion": "N 93%"}, {"frequency_cm-1": 598, "symmetry": "A″", "area_percent_of_strongest": 3, "kinetic_energy_and_motion": "N 92%; stretches Ga–N"}, {"frequency_cm-1": 600, "symmetry": "A″", "area_percent_of_strongest": 6, "kinetic_energy_and_motion": "N 92%; stretches Ga–N"}, {"frequency_cm-1": 605, "symmetry": "A″", "area_percent_of_strongest": 4, "kinetic_energy_and_motion": "N 91%; stretches Ga–N"}, {"frequency_cm-1": 633, "symmetry": "A′", "area_percent_of_strongest": 6, "kinetic_energy_and_motion": "N 97%; stretches Ga–N"}, {"frequency_cm-1": 655, "symmetry": "A′", "area_percent_of_strongest": 2, "kinetic_energy_and_motion": "N 98%; stretches Ga–N"}, {"frequency_cm-1": 664, "symmetry": "A′", "area_percent_of_strongest": 4, "kinetic_energy_and_motion": "N 99%; stretches Ga–N"}, {"frequency_cm-1": 668, "symmetry": "A″", "area_percent_of_strongest": 5, "kinetic_energy_and_motion": "N 99%; stretches Ga–N"}, {"frequency_cm-1": 680, "symmetry": "A′", "area_percent_of_strongest": 6, "kinetic_energy_and_motion": "N 99%; stretches Ga–N"}, {"frequency_cm-1": 685, "symmetry": "A″", "area_percent_of_strongest": 8, "kinetic_energy_and_motion": "N 99%; stretches Ga–N"}, {"frequency_cm-1": 688, "symmetry": "A′", "area_percent_of_strongest": 53, "kinetic_energy_and_motion": "N 99%"}, {"frequency_cm-1": 694, "symmetry": "A′", "area_percent_of_strongest": 63, "kinetic_energy_and_motion": "N 98%"}], "optical_modes_by_where_symmetry_allows_them": {"Raman and infrared": "26A′ + 19A″"}, "mean_electronic_permittivity": 5.7}, "structure": {"cell": {"a": 10.509, "b": 6.455, "c": 7.669, "beta": 133.15}, "sites": [["In", "2a", 0, 0, 0], ["Ga", "2a", 0.0865, 0, 0.6668], ["Ga", "2a", 0.501, 0, 0.0054], ["Ga", "2a", 0.578, 0, 0.6665], ["Ga", "4b", 0.2498, 0.2524, 0.5026], ["Ga", "4b", 0.3363, 0.2496, 0.1729], ["N", "2a", 0.2018, 0, 0.0009], ["N", "2a", 0.2747, 0, 0.6686], ["N", "2a", 0.69, 0, 0.0039], ["N", "2a", 0.7544, 0, 0.6489], ["N", "4b", 0.0246, 0.2636, 0.1807], ["N", "4b", 0.4376, 0.2522, 0.5038]], "relaxed_in": "r²SCAN", "starting_structure": "an ordered model of a disordered alloy, made by putting other elements into a structure from the Materials Project or the Crystallography Open Database and relaxing it with the learned potential PET-OMat"}, "ground_state": {"method": "r²SCAN", "program": "dft", "energy_above_hull_meV_per_atom": 30, "magnetic_order": "none"}, "notes_on_the_results": {"notes": ["In the vibration at 514 cm⁻¹, with the largest move of an atom taken as 0.1 Å, the first-order changes of length include −0.04 to +0.11 Å for Ga–N (1.93 to 1.99 Å long, and changing most at 1.99) and −0.02 to +0.05 Å for In–N (2.10 to 2.12 Å long, and changing most at 2.12).", "With a least direct gap of only 1.87 eV in r²SCAN, the Raman strengths are rough, and in our test a gap of 1.2 eV gave ZnO the wrong strongest line. They grow fast as a gap narrows, so any error in the gap shows in them, and a laser of 2.33 eV that is near the real gap, or above it, gives other strengths, by resonance.", "Polar modes are given at their transverse frequencies, with only the Raman area that is scattered within about 15 cm⁻¹ of those. Their longitudinal and oblique waves scatter at other frequencies, up to 725 cm⁻¹, and are left out of the lines, the total and the shares.", "A separate calculation of its harmonic spectrum, by frozen waves, found no imaginary mode at its own wavevectors."]}, "run_times": {"this_property": ["r²SCAN DFPT Γ-point phonons, permittivity and Born charges with their ground state (16 atoms, 96 k-points, 336-point k-mesh for the density and further k-points of its own for the field's response): 2.1 min on 16 vCPUs (AMD EPYC).", "r²SCAN DFPT Raman tensors and χ⁽²⁾ with their ground state (16 atoms, 4×4×4 k-mesh, 6×6×6 k-mesh for the density and further k-points of its own for the field's response): 9.2 min on 16 vCPUs (AMD EPYC).", "Together these used 3.0 vCPU-hours."]}}